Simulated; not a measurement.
{"formula": "LiPb2SbTe4", "space_group": "P2/m", "property": "refractive index and optical absorption", "method": {"name": "r²SCAN+rVV10 by independent particles, moved to HSE06's gap, without excitons, local fields, phonons or spin–orbit coupling", "program": "dft", "known_error": "In our test on PbTe, whose gap spin–orbit coupling nearly closes, this method falsely made it a solar cell of 28% efficiency."}, "notes": ["If p, d or f levels of Pb, Sb and Te form a band edge, spin–orbit coupling mixes them, which can shrink the spread between polarisations.", "The remaining notes are on the crystal's structure and ground state.", "Without spin–orbit coupling, the gap in r²SCAN+rVV10 of a compound of Pb, Bi or Po can be far wider than the real one, as it is in PbTe and Bi₂Te₃."], "caution": "Some of these results are doubtful; see the notes after them.", "structure": {"cell": {"a": 7.647, "b": 4.448, "c": 7.692, "beta": 109}, "sites": [["Li", "1a", 0, 0, 0], ["Pb", "1f", 0, 0.5, 0.5], ["Pb", "1g", 0.5, 0, 0.5], ["Sb", "1e", 0.5, 0.5, 0], ["Te", "2m", 0.2506, 0, 0.7707], ["Te", "2n", 0.2414, 0.5, 0.2309]], "relaxed_in": "r²SCAN+rVV10", "starting_structure": "a calculated one from the Alexandria database"}, "values": {"refractive_index_at_long_wavelengths": 5.84, "electronic_permittivity": 34.1, "refractive_index_at_589_nm": 3.63, "refractive_index_at_589_nm_by_polarisation": {"along b": 3.71, "at 52° from a": 3.57, "at 33° from c": 3.62}, "birefringence_at_long_wavelengths": 0.284, "birefringence_at_589_nm": 0.142, "abbe_number": null, "onset_of_direct_absorption_at_1_per_μm_eV": 0.48, "onset_above_band_gap_eV": 0.28, "onset_of_direct_absorption_at_10_per_μm_eV": 0.94, "direct_absorption_at_589_nm_per_μm": 100, "efficiency_of_an_ideal_solar_cell_0.5_μm_thick_by_direct_absorption_percent": 1.3}, "ground_state": {"method": "r²SCAN+rVV10", "program": "dft", "energy_above_hull_meV_per_atom": 34, "magnetic_order": "none"}, "notes_on_the_results": {"notes": ["Spin–orbit coupling takes much of HSE06's gap, so this spectrum, which lacks it, may be far from the real one.", "Every transition is moved up by 0.11 eV, which makes the least direct gap 0.29 eV, as in HSE06. The band gap in HSE06 is 0.19 eV, and without phonons nothing is absorbed between the two.", "The transition across r²SCAN+rVV10's least direct gap, at Γ, is allowed: its Kane energy 2|p|²/m is 1.54 eV, as a mean over polarisations. Another strong transition lies only 0.11 eV higher, and isn't counted.", "Some polarisation reaches 1 per μm at 0.37 eV, and at 0.63 eV all of them do, a spread of 0.26 eV. The first polarisation lies at 34° from c and the last at 15° from a, 89° apart.", "Up to 7 eV, the mean ε₂, smoothed by 0.1 eV, has peaks of 51 at 1.7 eV and 15 at 3.5 eV.", "Light of 589 nm lies above the direct gap, so the index there is the real part of a complex one, which we haven't tested and which can change fast with the wavelength. The mean index doesn't rise from 656 nm to 486, where it is 4.75 and 2.28, so it has no Abbe number.", "Sunlight (AM1.5G) offers 69.0 mA/cm² above the band gap of 0.19 eV, of which a film 500 nm thick on a mirror, with no reflection at its front, absorbs 66.0 by direct transitions. With only the radiative loss of a perfect absorber with that gap, a film's efficiency would be 1.3%.", "Spin–orbit coupling, which is left out, leaves little or no band gap, and may move the onsets too. A solar cell's efficiency could be far from this one.", "The onsets share the error of HSE06's gap. In our tests on 27 semiconductors to which it gave under 1 eV, HSE06 missed the measured gap by 0.2 eV on average.", "The remaining notes are on the crystal's structure and ground state.", "Spin–orbit coupling takes the ground state's density of states at the Fermi level from 0.00 to 0.03 per eV per atom."]}, "run_times": {"this_property": ["HSE06 single point with band energies, 4 runs (8 atoms, 54 k-points): from 20 s (bands at 8 k-points) to 52 s (bands at 5 k-points) on 16 vCPUs, summing to 2.2 min.", "r²SCAN+rVV10 single point with independent-particle optics (8 atoms, 120 k-points, 60-point k-mesh for the optics, 99 bands, k·p interpolation between the k-points): 75 s on 4 vCPUs (Intel Xeon).", "r²SCAN+rVV10 single point with independent-particle optics (8 atoms, 120 k-points, 1 k-point for the optics, 12 empty bands): 37 s on 4 vCPUs (Intel Xeon).", "Together these used 43 vCPU-minutes."]}}